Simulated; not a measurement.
{"formula": "VMo4Al", "space_group": "C2/m", "property": "relaxed structure and formation energy", "method": {"name": "r²SCAN", "program": "dft", "known_error": "On alloys and other crystals with few anions or none in our tests, it missed measured formation enthalpies by 0.05 eV per atom and volumes by 1.5% on average. Its competing phases and elements may have used any of our builds. Put on one zero, their energies agreed within 0.13 meV per atom in nine of ten, but about one magnetic run in fifty ended in another state."}, "notes": ["A learned potential took the relaxation's first steps, and DFT finished it. No distortion of lower symmetry was looked for, except any that an order of spins or orbitals brings, so the crystal may be unstable against one.", "The hull is built from a list of measured and predicted phases of these elements, in the same method. Most of those were relaxed by a learned potential and then loosely by DFT, which in a few left the potential's cell as it was.", "In our tests the cohesive energies of 22 transition metals missed by 0.4 eV per atom on average, and a compound carries its elements' errors in proportion.", "The states at the Fermi level are averaged over about 0.1 eV.", "A label such as Mo1 counts that element's sites, in the structure's order.", "The formation energy is relative to bcc V, bcc Mo and fcc Al.", "Our list of phases has no other structure of this formula, so none was compared."], "values": {"formation_energy_eV_per_atom": -0.119, "energy_above_hull_meV_per_atom": 103, "cohesive_energy_eV_per_atom": 5.25, "band_gap_eV": 0.0, "states_at_fermi_level_per_eV_per_atom": 0.68, "unenhanced_sommerfeld_coefficient_mJ_per_K2_per_mol_of_atoms": 1.59, "density_g_per_cm3": 8.48, "volume_Å3_per_atom": 15.07, "magnetic_order": "none", "dimensions_of_bonding": 3, "is_polar": false, "nearest_neighbours_Å": {"Mo–Mo": 2.65, "V–Mo": 2.66, "Mo–Al": 2.72}, "neighbours": {"V": "10 Mo (4 at 2.66, 4 at 2.72 and 2 at 3.08 Å), 2 V at 3.12 Å and 2 Al at 3.15 Å", "Mo1": "9 Mo (4 at 2.65 to 2.67 and 5 at 3.06 to 3.25 Å), 2 V at 2.72 Å and 3 Al (2 at 2.77 and 1 at 2.98 Å)", "Mo2": "9 Mo (4 at 2.65 to 2.66 and 5 at 3.06 to 3.25 Å), 3 V (2 at 2.66 and 1 at 3.08 Å) and 2 Al at 2.72 Å", "Al": "10 Mo (4 at 2.72, 4 at 2.77 and 2 at 2.98 Å), 2 Al at 3.12 Å and 2 V at 3.15 Å"}, "lowest_mixture_of_other_formulas": [{"formula": "VMo5Al2", "space_group": "P-4m2", "share_of_atoms": 0.444, "formation_energy_eV_per_atom": -0.274, "structure_is_from": "OQMD"}, {"formula": "VMo2", "space_group": "I4/mmm", "share_of_atoms": 0.333, "formation_energy_eV_per_atom": -0.131, "structure_is_from": "Alexandria"}, {"formula": "Mo3Al", "space_group": "Pm-3n", "share_of_atoms": 0.222, "formation_energy_eV_per_atom": -0.257, "structure_is_from": "the Materials Project"}], "energy_above_that_mixture_meV_per_atom": 103}, "structure": {"cell": {"a": 9.705, "b": 3.118, "c": 6.308, "beta": 108.74}, "sites": [["V", "2a", 0, 0, 0], ["Mo", "4i", 0.3244, 0, 0.6704], ["Mo", "4i", 0.3348, 0, 0.1601], ["Al", "2c", 0, 0, 0.5]], "relaxed_in": "r²SCAN", "before_relaxation": {"source": "a calculated one from the Alexandria database", "space_group": "C2/m", "cell": {"a": 9.766, "b": 3.13, "c": 6.339, "beta": 108.82}, "sites": [["V", "2a", 0, 0, 0], ["Mo", "4i", 0.3252, 0, 0.6707], ["Mo", "4i", 0.335, 0, 0.1605], ["Al", "2c", 0, 0, 0.5]]}}, "notes_on_the_results": {"notes": ["No lower state came from starting with parallel or opposed spins."]}, "run_times": {"relaxation_and_ground_state": ["The learned potential PET-OMat, first guess at the structure, which DFT may not use (6 atoms): 8 s on 4 vCPUs (Intel Xeon).", "r²SCAN single point, 8 runs (6 atoms): from 8 s (480 k-points, light settings) to 21 s (972 k-points) on 4 vCPUs (Intel Xeon), summing to 1.9 min.", "r²SCAN single point, 4 runs (12 atoms, spin-polarised, light settings): from 9 s to 19 s (both of those: 240 k-points) on 16 vCPUs (Intel Xeon), summing to 52 s.", "r²SCAN relaxation, 2 runs (6 atoms): 9 s (480 k-points, 6 steps) and 14 s (972 k-points, 5 steps) on 16 vCPUs (Intel Xeon).", "r²SCAN single point with band energies (6 atoms, 540 k-points, bands at 614 k-points): 9 s on 16 vCPUs (Intel Xeon).", "Together these used 30 vCPU-minutes."]}}